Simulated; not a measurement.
{"formula": "Ag3MnCl2F6", "space_group": "C2/m", "property": "Bader charges", "method": {"name": "r²SCAN+U (U = 1.7 eV on Mn), with Bader's analysis of the density", "program": "our DFT code", "known_error": "In our tests on over 100 crystals, our DFT code's and VASP's mean charges of an element differed by 0.01 e in the median, and by about 0.3 e at most, in perchlorates, where our DFT code's match a calculation with all the electrons."}, "notes": ["Sites are numbered by element in the order of the structure's list, and are given only where an element's atoms differ by 0.05 e or more.", "A Bader charge is not an oxidation state: in a salt it's usually smaller, and in an alloy it also counts how the atoms share the space.", "Our own script averages the atoms' charges, and gives any maximum of the density on a bond between two like atoms of a non-metal or metalloid to those atoms.", "Electrons between the atoms, as in an electride, count as an atom's unless the density has a maximum there.", "The remaining notes are on the crystal's structure and ground state.", "r²SCAN+U can choose the wrong magnetic order, or give one to a crystal that really has none."], "caution": "The crystal's structure or ground state is in some doubt; see the notes after the results.", "structure": {"cell": {"a": 12.62, "b": 6.351, "c": 4.723, "beta": 91.96}, "sites": [["Ag", "2a", 0, 0, 0], ["Ag", "4f", 0.25, 0.25, 0.5], ["Mn", "2d", 0, 0.5, 0.5], ["Cl", "4i", 0.1858, 0, 0.858], ["F", "4i", 0.3815, 0, 0.2748], ["F", "8j", 0.0614, 0.2938, 0.2915]], "relaxed_in": "r²SCAN+U (U = 1.7 eV on Mn)", "starting_structure": "a calculated one from the Alexandria database"}, "values": {"mean_charges_e": {"Ag": 0.86, "Mn": 2.26, "Cl": -0.44, "F": -0.66}, "charges_of_unlike_sites_e": {"Ag1": 0.96, "Ag2": 0.81}, "mean_basin_volumes_Å3": {"Ag": 17.9, "Mn": 6.3, "Cl": 24.5, "F": 13.4}}, "ground_state": {"method": "r²SCAN+U", "program": "our DFT code", "energy_above_hull_meV_per_atom": 0, "magnetic_order": "antiferromagnetic", "kind_of_order_is_decided_in_this_method": false}, "notes_on_the_results": {"notes": ["The remaining notes are on the crystal's structure and ground state.", "The magnetic order is undecided, since the lowest states are too close to rank with confidence.", "In its magnetic order, a distortion strains the crystal by up to 0.5% and shifts atoms by up to 0.01 Å, which is averaged out in the structure that is given.", "The ground state's Fermi level lies about 0.4 eV below a gap of about 1.4 eV, with 2 holes between them for every 24 atoms.", "The crystal comes out as a metal with its U, which suits insulators: a U favours moments, and an order of charges or orbitals that would open a gap can be missed."]}, "run_times": {"this_property": ["Our DFT code, r²SCAN+U single point with Bader charges (24 atoms, 256 k-points, spin-polarised): 3.3 min on 16 vCPUs (Intel Xeon)."]}}